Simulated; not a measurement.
{"film": "amorphous In–Ga oxide (In:Ga = 1:2)", "defect": "an oxygen vacancy", "method": "Plane-wave PAW DFT in VASP 6.6.1, with the potentials In_d, Ga_d_GW, Zn, O and H, at 450 eV, in a periodic amorphous cell of about 72 metal atoms, made self-consistent at the one k-point (¼, ¼, ¼). Each run begins with a rough one in PBEsol, which in a charged cell gives a BRMIX warning, as it starts from neutral atoms. Every run is a single point at a structure that r²SCAN relaxed in our DFT code, in a cell that a learned potential had quenched. A defect's structure is a minimum from a search about one site. It needn't be the lowest there, nor its charge the stable one. The cell has one defect for about 100 O, and a uniform background cancels any charge. Its O are matched to the perfect film's by the least movement, which also names any vacant site, and a distance from the defect is from the nearest of that site and its H. r²SCAN and LAK are meta-GGAs, and HSE06 is a screened hybrid. A shift is a core electron's binding energy, as XPS sees it, less its element's mean in the perfect cell. An initial-state shift has no hole, and is that of the depth of r²SCAN's 1s level, for the metals too. A shift with the hole comes from the cost in total energy of taking an electron from one atom's O 1s, In 3d, Ga 2p or Zn 2p shell and out of the cell, while the valence electrons relax, without spin, and the atoms and the other core electrons are held. That cost less the 1s level's depth is set against its mean over eight O, or two atoms of that metal, drawn at random from the perfect cell, and the difference is added to the initial-state shift. A defect's cell is aligned with the perfect one on the levels of the half of the atoms that lie furthest from the defect. The atoms described are any hydroxyl's O, the nearest metal to any H on metal and, where electrons are trapped, the nearby metal or pair of metals whose spheres gain most s electrons in r²SCAN. Beside an H, those must also match the metals that hold the electrons in our DFT code. If that leaves no O or no metal, the most changed one is added, which is that within 4 Å whose 1s level the defect moves most, up or down. In, Ga and Zn count as bonded to O within 2.65, 2.35 and 2.5 Å, and to H within 2.45, 2.2 and 2.25, and H to O within 1.3.", "film's_making": "The film is modelled by 8 cubic, periodic and stoichiometric cells of 180 atoms, with no surface and no hydrogen of their own. A learned potential cooled each from a melt, at 10 K/ps from 1,900 to 700 K, at no pressure. r²SCAN relaxed the cells to zero pressure, though a cube keeps a shear stress of about 1 GPa, and aged them: it put a vacancy (neutral, and +2) or a proton at each O, or a hydride beside each metal atom, relaxed, undid that and relaxed again, and kept any form that was over 0.04 eV lower with no O–O or metal–metal bond. A wider search can still find lower ones. A sputtered or ALD film isn't made so, and its structure may differ.", "known_errors": "An initial-state shift can have the wrong sign beside a defect: in our first 450 or so defects, r²SCAN's hole added 0.4 to 1.0 eV at a hydroxyl, and took 0.3 to 1.0 eV from a metal with trapped electrons, 0.2 ± 0.1 from a hydride's metal and 0.1 ± 0.2 from an O beside a vacancy. Beside a charged defect that was alone, with no free carriers, the shifts would be roughly 0.2 eV higher for each positive charge and lower for each negative one, which can be 100% of them, and that isn't added. The few drawn atoms leave the zero of the shifts with a hole unsure by about 0.04 eV, or 8% of a shift of 0.5 eV. In five defects' cells, a cutoff of 600 eV or four k-points moved r²SCAN's shifts by at most 0.01 eV, or 2% of their mean size. Between gases, such shifts were within about 5% of those of PySCF with all electrons, though each metal had only two or three gases. No larger cell was tried, and no second code has repeated a film.", "lab_check": "Against hydroxyls' measured O 1s shifts in eight crystalline hydroxides and oxyhydroxides, r²SCAN's were 14% (0.16 eV) off on average, mostly too small, which passes our bar of 25%. LAK's and HSE06's were 12% off. In amorphous InGaZnO₄, ZnGa₂O₄ and ZnAl₂O₄, seven separations of O 1s from a metal's line, less the same in that metal's own oxide, were 92% (0.23 eV) off in r²SCAN, which misses that bar, though the sources themselves scatter by 0.1 to 0.3 eV. The shifts of metal–metal bonds in GaSe and InSe had the right sign and were 33% too small, but are too few for a test. No shift at a vacancy or a hydride was checked.", "series": "XPS shifts: oxygen vacancies in amorphous In–Ga oxide (In:Ga = 1:2)", "cell": {"name": "cell 5, site 92", "atoms_with_no_defect": "In24 Ga48 O108", "side_Å": 13.04, "film's_density_g/cm³": 5.82}, "charge": "0", "metals_about_the_vacant_site_in_the_perfect_film": "In2Ga", "atoms_within_4_Å_of_the_defect_or_described_below,_by_their_numbers_in_this_cell,_xyz_in_Å": "the vacant site: 0.00 0.00 0.00; Ga 24: 1.16 0.12 -0.75; O 135: 0.62 1.85 -0.46; In 21: 0.83 -1.51 1.19; O 105: 0.41 -0.94 -2.20; In 15: -1.29 2.13 0.27; O 86: -2.80 0.69 0.38; Ga 33: -0.50 -2.41 -1.56; O 168: 2.97 0.62 -0.60; O 151: 1.44 -0.15 2.75; O 120: -0.54 2.12 2.25; O 148: -1.04 -2.18 2.03; O 99: -2.21 -2.11 -0.85; O 114: 0.40 -3.15 -0.18; Ga 26: 1.12 1.58 2.72; O 130: -1.94 2.15 -1.75; O 91: 0.37 1.46 -3.30; Ga 51: -2.40 -2.70 0.88; Ga 59: -3.33 0.97 -1.42; O 85: 2.61 2.26 1.72; In 5: 2.00 3.35 -0.03; Ga 30: -0.05 -0.23 -3.91", "atoms": [{"line": "O 1s of atom 105", "is": "the most changed O within 4 Å", "neighbours_(and_how_many_O_each_metal_has)": "Ga at 1.84 Å (4 O), Ga at 1.91 Å (4 O), Ga at 1.94 Å (3 O)", "from_the_defect_Å": 2.43, "in_the_perfect_film": "Ga at 1.82 Å (4 O), Ga at 1.93 Å (5 O), Ga at 2.01 Å (5 O)", "moved_from_there_Å": 0.27, "initial-state_shift_in_r²SCAN_eV": 0.32, "of_which_the_change_from_the_perfect_film_eV": 0.6, "shift_with_the_hole_eV": {"r²SCAN": 0.36, "LAK": 0.32, "HSE06": 0.35}}, {"line": "Ga 2p of atom 24", "is": "a metal with a share of the trapped electrons", "neighbours": "O at 1.84, 1.89 and 1.94 Å; nearest metal In at 2.55 Å", "from_the_defect_Å": 1.39, "in_the_perfect_film": "O at 1.88, 1.91, 1.95, 2.01 and 2.06 Å; nearest metal In at 2.99 Å", "moved_from_there_Å": 0.78, "s_electrons_gained_in_r²SCAN": 0.14, "initial-state_shift_in_r²SCAN_eV": -0.06, "of_which_the_change_from_the_perfect_film_eV": 0.21, "shift_with_the_hole_eV": {"r²SCAN": -0.47, "LAK": -0.55, "HSE06": -0.51}}, {"line": "In 3d of atom 21", "is": "a metal with a share of the trapped electrons", "neighbours": "O at 2.13, 2.15, 2.16 and 2.18 Å; nearest metal Ga at 2.55 Å", "from_the_defect_Å": 2.09, "in_the_perfect_film": "O at 2.07, 2.08, 2.09, 2.15 and 2.15 Å; nearest metal Ga at 3.09 Å", "moved_from_there_Å": 0.09, "s_electrons_gained_in_r²SCAN": 0.13, "initial-state_shift_in_r²SCAN_eV": -0.41, "of_which_the_change_from_the_perfect_film_eV": 0.04, "shift_with_the_hole_eV": {"r²SCAN": -0.78, "LAK": -0.82, "HSE06": -0.86}}], "other_atoms_within_4_Å": {"columns": "the atom (and its neighbours), its distance from the defect in Å, its initial-state shift in r²SCAN, and the change in that from the perfect film, in eV", "rows": ["O 135 (In2Ga) 2.00 -0.32 0.41", "In 15 (5 O, was 6 O) 2.50 -0.38 0.33", "O 86 (InGa2) 2.91 0.10 0.43", "Ga 33 (4 O) 2.91 -0.09 0.12", "O 168 (InGa2) 3.10 -0.02 0.16", "O 151 (InGa2) 3.10 -0.46 -0.28", "O 120 (In2Ga) 3.14 0.03 -0.03", "O 148 (InGa2) 3.16 0.16 0.00", "O 99 (Ga3) 3.18 0.35 0.12", "O 114 (InGa2) 3.18 -0.41 -0.24", "Ga 26 (4 O) 3.34 -0.31 -0.02", "O 130 (InGa2) 3.38 -0.48 0.09", "O 91 (InGa2, was InGa3) 3.62 -0.40 -0.51", "Ga 51 (4 O) 3.72 0.04 0.05", "Ga 59 (4 O) 3.75 -0.03 0.08", "O 85 (In3Ga) 3.85 0.28 -0.16", "In 5 (5 O) 3.90 0.10 0.21", "Ga 30 (4 O, was 5 O) 3.92 -0.01 0.15"]}, "initial-state_shifts_in_r²SCAN_of_the_cell's_107_O": {"mean_change_from_the_perfect_film_of_the_12_within_4_Å_eV": 0.05, "greatest_eV": {"here": 1.03, "at_the_same_sites_in_the_perfect_film": 0.82}, "number_over_+0.8_eV": {"here": 2, "at_the_same_sites_in_the_perfect_film": 2}}, "mean_seconds_for_one_hole_on_16_vCPUs,_with_the_last_two_starting_from_r²SCAN's_orbitals": {"the start in PBEsol": 280, "r²SCAN": 443, "LAK": 598, "HSE06": 3061}, "run_times": ["r²SCAN ground state, with core levels and field gradients, in VASP, 2 runs (179 to 180 atoms): 662 to 696 s each on 16 vCPUs (AMD EPYC, Intel Xeon).", "single points with a core hole in r²SCAN, then LAK, then HSE06, in VASP, 3 runs (179 atoms): 3,357 to 5,654 s each on 16 vCPUs (AMD EPYC).", "LAK ground state, with core levels and field gradients, in VASP (179 atoms): 889 s on 16 vCPUs (AMD EPYC).", "HSE06 ground state, with core levels and field gradients, in VASP (179 atoms): 2,778 s on 16 vCPUs (Intel Xeon)."]}